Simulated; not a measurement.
{"formula": "SrCu4Si2", "space_group": "I4/mcm", "property": "electric field gradients and quadrupole couplings", "method": {"name": "r²SCAN", "program": "dft", "known_error": "In our tests on 74 crystals, 83 quadrupole couplings of various elements lay typically 10% from the measured ones, and within 25% four times in five, though small ones can be far off."}, "notes": ["The gradients are for atoms at rest. Vzz is the tensor's principal value of largest size. A coupling is the size of eQVzz/h, for the isotope's tabulated quadrupole moment Q (Stone, IAEA, INDC(NDS)-0833, 2021)."], "caution": "Some of these results are doubtful; see the notes after them.", "values": {"sites": {"Sr": {"Vzz_1e21_V_per_m2": 11.8, "asymmetry": 0.0, "isotope": "87Sr", "quadrupole_coupling_size_MHz": 86.7, "highest_NQR_line_MHz": 14.5}, "Cu": {"Vzz_1e21_V_per_m2": -2.46, "asymmetry": 0.06, "Vzz_axis": "along its bonds to Cu and Si", "isotope": "63Cu", "quadrupole_coupling_size_MHz": 13.1, "highest_NQR_line_MHz": 6.55}, "Si": {"Vzz_1e21_V_per_m2": -2.58, "asymmetry": 0.77}}}, "structure": {"cell": {"a": 7.724, "c": 7.174}, "sites": [["Sr", "4a", 0, 0, 0.25], ["Cu", "16l", 0.1433, 0.6433, 0.164], ["Si", "8h", 0.3481, 0.8481, 0]], "relaxed_in": "r²SCAN", "starting_structure": "a calculated one from the Alexandria database"}, "ground_state": {"method": "r²SCAN", "program": "dft", "energy_above_hull_meV_per_atom": 48, "magnetic_order": "none"}, "notes_on_the_results": {"notes": ["At Cu, a coarser mesh of k-points changes the gradient by 5%.", "Among the atoms of Cu, Vzz lies along 4 different directions.", "By Löwdin's projections, Cu's d orbitals hold 9.72 electrons, and dxy + dx²−y² − (dxz + dyz)/2 − dz² is +0.03, with z along the axis of Vzz. These counts move charge from anions to cations, so they compare only between sites with like neighbours, and to about 0.03 electron. A positive imbalance makes Vzz more positive, but uneven p orbitals, which aren't counted, often outweigh it.", "At Sr and Si, a coarser mesh of k-points may change the gradient by up to a quarter, or by 0.04 × 10²¹ V/m² where it is small."]}, "run_times": {"this_property": ["r²SCAN single point with electric field gradients (14 atoms, 864 k-points): 15 s on 16 vCPUs (Intel Xeon).", "r²SCAN single point with electric field gradients (14 atoms, 8×8×8 k-mesh): 32 s on 4 vCPUs (Intel Xeon).", "r²SCAN single point (14 atoms, 8×8×8 k-mesh): 51 s on 4 vCPUs (Intel Xeon).", "Together these used 9.5 vCPU-minutes."]}}